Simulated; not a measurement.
{"formula": "Hf2CuSb3", "space_group": "P-4m2", "property": "relaxed structure and formation energy", "method": {"name": "r²SCAN", "program": "dft", "known_error": "On compounds other than oxides and halides in our tests, it missed measured formation enthalpies by 0.06 eV per atom and volumes by 1.6% on average."}, "notes": ["A learned potential took the relaxation's first steps, and DFT finished it. No distortion of lower symmetry was looked for, except any that an order of spins or orbitals brings, so the crystal may be unstable against one.", "The values with spin–orbit coupling rest on a further run, with no atom moved. All the others leave it out.", "The hull is built from a list of measured and predicted phases of these elements, in the same method. Most of those were relaxed by a learned potential and then loosely by DFT, which in a few left the potential's cell as it was.", "In our tests the cohesive energies of 22 transition metals missed by 0.4 eV per atom on average, and a compound carries its elements' errors in proportion.", "The states at the Fermi level are averaged over about 0.1 eV.", "A label such as Sb1 counts that element's sites, in the structure's order.", "The formation energy is relative to hcp Hf, fcc Cu and rhombohedral Sb.", "Our list of phases has no other structure of this formula, so none was compared."], "values": {"formation_energy_eV_per_atom": -0.397, "energy_above_hull_meV_per_atom": 53, "cohesive_energy_eV_per_atom": 4.44, "band_gap_eV": 0.0, "states_at_fermi_level_per_eV_per_atom": 0.49, "unenhanced_sommerfeld_coefficient_mJ_per_K2_per_mol_of_atoms": 1.16, "density_g_per_cm3": 10.02, "volume_Å3_per_atom": 21.71, "magnetic_order": "none", "formation_energy_with_spin_orbit_eV_per_atom": -0.399, "band_gap_with_spin_orbit_eV": 0.0, "states_at_fermi_level_with_spin_orbit_per_eV_per_atom": 0.55, "dimensions_of_bonding": 3, "is_polar": false, "nearest_neighbours_Å": {"Cu–Sb": 2.76, "Hf–Sb": 2.92}, "neighbours": {"Hf": "7 Sb (4 at 2.92, 2 at 2.98 and 1 at 3.08 Å) and 2 Cu at 2.98 Å", "Cu": "4 Sb at 2.76 Å and 4 Hf at 2.98 Å", "Sb1": "4 Cu at 2.76 Å and 4 Hf at 2.98 Å", "Sb2": "5 Hf (4 at 2.92 and 1 at 3.08 Å) and 4 Sb at 3.48 Å"}, "shortest_distances_of_other_pairs_Å": {"Hf–Hf": 3.9, "Cu–Cu": 3.9}, "lowest_mixture_of_other_formulas": [{"formula": "Hf4CuSb7", "space_group": "P4bm", "share_of_atoms": 0.667, "formation_energy_eV_per_atom": -0.466, "structure_is_by_analogy": true}, {"formula": "HfSb", "space_group": "Cmcm", "share_of_atoms": 0.222, "formation_energy_eV_per_atom": -0.624, "structure_is_from": "the Materials Project"}, {"formula": "Cu", "share_of_atoms": 0.111}], "energy_above_that_mixture_meV_per_atom": 53}, "measured": ["Measured at an unlisted temperature: a = 3.922 Å and c = 8.595 Å (Journal of Alloys and Compounds 317, 284, 2001; COD 1526691). The relaxed volume is 1.5% smaller. In the measured cell, the relaxed fractional coordinates put every atom within 0.05 Å of its measured place.", "Measured: volume 22.03 Å³/atom (diffraction)."], "structure": {"cell": {"a": 3.903, "c": 8.549}, "sites": [["Hf", "2g", 0, 0.5, 0.2631], ["Cu", "1a", 0, 0, 0], ["Sb", "1b", 0.5, 0.5, 0], ["Sb", "2g", 0, 0.5, 0.6237]], "relaxed_in": "r²SCAN", "before_relaxation": {"source": "a measured one from the Crystallography Open Database", "space_group": "P-4m2", "cell": {"a": 3.922, "c": 8.595}, "sites": [["Hf", "2g", 0, 0.5, 0.266], ["Cu", "1a", 0, 0, 0], ["Sb", "1b", 0.5, 0.5, 0], ["Sb", "2g", 0, 0.5, 0.618]]}}, "notes_on_the_results": {"notes": ["The relaxed crystal is itself among the listed phases, one from the Materials Project, and the Materials Project or the COD lists a sample in its space group.", "No lower state came from starting with parallel or opposed spins."]}, "run_times": {"relaxation_and_ground_state": ["r²SCAN single point, 10 runs: from 11 s (6 atoms, 256 k-points, light settings) to 2.1 min (12 atoms, 128 k-points, spin-polarised, light settings) on 4 vCPUs (Intel Xeon), summing to 11 min.", "r²SCAN single point (12 atoms, 128 k-points, spin-polarised, light settings): 53 s on 16 vCPUs (Intel Xeon).", "r²SCAN relaxation (6 atoms, 294 k-points, 5 steps): 87 s on 4 vCPUs (Intel Xeon).", "r²SCAN relaxation (6 atoms, 648 k-points, 4 steps): 63 s on 16 vCPUs (Intel Xeon).", "r²SCAN single point with band energies (6 atoms, 384 k-points, bands at 164 k-points): 53 s on 4 vCPUs (Intel Xeon).", "r²SCAN single point with density of states (6 atoms, 144 k-points, 1,152-point k-mesh for the density of states): 21 s on 4 vCPUs (Intel Xeon).", "r²SCAN+SOC single point with density of states (6 atoms, 144 k-points, 1,152-point k-mesh for the density of states): 45 s on 16 vCPUs (Intel Xeon).", "Together these used 99 vCPU-minutes."]}}